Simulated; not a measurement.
{"formula": "NaLiB2N2H10", "space_group": "P-1", "property": "point defect", "of": {"defect": "P on N's site", "site": ["N", "2i", 0.1078, 0.7573, 0.1429]}, "method": {"name": "HSE06 supercell at one k-point, with the atoms held where r²SCAN left them after a search in PBEsol, and corrected for its size", "program": "VASP 6.6.1, with our DFT code for the band gap and the permittivities, and pydefect 0.10.1 for the correction"}, "notes": ["An electron that might trap itself beside it wasn't sought. Only the nearest neighbours are listed, so longer bonds may be left out.", "The remaining notes are on the crystal's structure and ground state.", "The gap in r²SCAN is typically 20 to 30% too narrow, by our tests."], "caution": "Some of these results are doubtful; see the notes after them.", "structure": {"cell": {"a": 5.056, "b": 7.147, "c": 8.777, "alpha": 102.55, "beta": 101.36, "gamma": 109.6}, "sites": [["Na", "2i", 0.1476, 0.268, 0.4813], ["Li", "2i", 0.4907, 0.061, 0.8697], ["B", "2i", -0.0366, 0.8717, 0.2478], ["B", "2i", 0.3551, 0.6894, 0.6967], ["N", "2i", 0.1078, 0.7573, 0.1429], ["N", "2i", 0.4883, 0.2214, 0.1163], ["H", "2i", 0.0452, 0.9756, 0.7941], ["H", "2i", -0.0232, 0.6825, 0.0262], ["H", "2i", 0.0974, 0.5725, 0.6704], ["H", "2i", 0.1159, 0.9365, 0.3904], ["H", "2i", 0.1325, 0.6419, 0.1868], ["H", "2i", 0.2677, 0.1704, 0.0979], ["H", "2i", 0.2911, 0.2366, 0.7577], ["H", "2i", 0.3625, 0.8316, 0.6373], ["H", "2i", 0.4738, 0.5898, 0.6231], ["H", "2i", 0.5394, 0.341, 0.0678]], "relaxed_in": "r²SCAN", "starting_structure": "a calculated one from the Open Quantum Materials Database"}, "values": {"host_band_gap_eV": 5.56, "stable_charges": [2, 0], "transition_levels": [{"charges": "+2/0", "above_valence_band_eV": 1.62, "below_conduction_band_eV": 3.94}]}, "ground_state": {"method": "r²SCAN", "program": "our DFT code", "energy_above_hull_meV_per_atom": 34, "magnetic_order": "none"}, "notes_on_the_results": {"notes": ["Charges from +2 to −2 were calculated, in a supercell of 128 atoms whose images lie 10.0 Å apart. There, at one mean-value k-point, away from Γ, VASP relaxed 15 defect structures with PBEsol, and then, with r²SCAN, the best at each charge that the defect held. A relaxation stops, often at its first step in the second functional, once it is predicted to gain under 4 meV more in the first or 8 meV in the second, and that gain is counted. One that runs out of steps may have up to 50 meV left. The size correction (after Kumagai and Oba) uses a static permittivity of 3.9 to 5.5 by axis. Of two sites it is on the one that is lowest at a charge of 0, by 0.11 eV in PBEsol. Its other charges were started only there, and on another site its levels may differ.", "VASP then ran HSE06 on four of the defect's structures and on the perfect cell, with the atoms held. Those are the states that were stable in r²SCAN or might become so, and the hybrid hasn't tested any other charge. The valence-band top is the perfect cell's highest level, moved by r²SCAN's step from its k-point to the true top, and the gap of 5.6 eV is HSE06's by our DFT code.", "As the Fermi level rises through the gap, the defect's charge goes from +2 to 0. (+2/0) lies 1.62 eV above the valence-band top and 3.94 eV below the conduction-band bottom. It takes more than one electron at once (negative U), and there the charge +1 lies 1.03 eV higher. No negative state was found to be stable in the gap.", "Counting from the valence-band top, the study from r²SCAN's energies, in the same gap, has (+2/0) at 1.55 eV.", "At a charge of 0, it has 2 H at 1.39 Å, where N had 2 H at 1.02 Å, and lies 0.3 Å off the site, and 2 H atoms have moved 0.6 to 0.7 Å away from the defect's site. At a charge of +2, it has 3 H at 1.41 Å, where N had 2 H at 1.02 Å, and lies 0.5 Å off the site, and one Li atom has moved 1.8 Å away from the defect's site.", "At a charge of 0, HSE06 leaves a force of 0.8 eV/Å, net of any in the perfect cell, on an atom, so that state might gain up to some tenths of an eV by relaxing.", "HSE06 often makes so wide a gap too narrow, by a few tenths of an eV or, in the widest, by over 2 eV, so levels may lie further from one edge or both than is given, and one just inside the true gap may be missed.", "The remaining notes are on the crystal's structure and ground state.", "Learned potentials relaxed some other structures of this formula and put them higher, and DFT didn't calculate them, so one may still be lower."], "on_the_method": {"known_error": "This sort of defect wasn't checked systematically, but donors' levels deeper than 0.1 eV were 0.3 eV from measured ones on average, and anion vacancies' 0.5 eV."}}, "run_times": {"this_property": ["Our DFT code, r²SCAN single point (32 atoms, 48 k-points): 3 s on 16 vCPUs (AMD EPYC).", "Our DFT code, HSE06 single point with band energies (32 atoms, 24 k-points, bands at 1 k-point): 50 s on 16 vCPUs (Intel Xeon).", "Our DFT code, r²SCAN single point with band energies (32 atoms, 72 k-points, bands at 4 k-points): 7 s on 16 vCPUs (Intel Xeon).", "Our DFT code, r²SCAN DFPT Γ-point phonons, permittivity and Born charges with their ground state (32 atoms, 48 k-points, further k-points of its own for the field's response): 49 s on 16 vCPUs (AMD EPYC).", "pydefect, finite-size charge corrections, 32 runs: 2 to 7 s each on 4 vCPUs, summing to 1.9 min.", "Its runs, timed or not, include those on the perfect crystal, and the semilocal search for the defect's structures."]}}